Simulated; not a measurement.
{"formula": "Sr2NiSn6", "space_group": "Amm2", "property": "Bader charges", "method": {"name": "r²SCAN, with Bader's analysis of the density", "program": "our DFT code", "known_error": "In our tests on over 100 crystals, our DFT code's and VASP's mean charges of an element differed by 0.01 e in the median, and by about 0.3 e at most, in perchlorates, where our DFT code's match a calculation with all the electrons."}, "notes": ["Sites are numbered by element in the order of the structure's list, and are given only where an element's atoms differ by 0.05 e or more.", "A Bader charge is not an oxidation state: in a salt it's usually smaller, and in an alloy it also counts how the atoms share the space.", "Our own script averages the atoms' charges, and gives any maximum of the density on a bond between two like atoms of a non-metal or metalloid to those atoms.", "Electrons between the atoms, as in an electride, count as an atom's unless the density has a maximum there.", "The values leave out spin–orbit coupling.", "The remaining notes are on the crystal's structure and ground state.", "r²SCAN puts grey tin, the reference for Sn, about 0.1 eV per atom too far below white tin, the metal (against the real difference in Mehl et al., arXiv:2010.07168). So a metal's formation energy can be about 0.1 eV too high for each Sn atom, as our fit to measured intermetallics also finds, with a wide scatter. That changes its energy above the hull only where elemental Sn is a competing phase."], "structure": {"cell": {"a": 4.532, "b": 4.472, "c": 24.915}, "sites": [["Sr", "2a", 0, 0, 0], ["Sr", "2a", 0, 0, 0.3332], ["Ni", "2b", 0.5, 0, 0.5572], ["Sn", "2a", 0, 0, 0.6072], ["Sn", "2a", 0, 0, 0.7229], ["Sn", "2b", 0.5, 0, 0.1077], ["Sn", "2b", 0.5, 0, 0.2236], ["Sn", "2b", 0.5, 0, 0.4553], ["Sn", "2b", 0.5, 0, 0.8842]], "relaxed_in": "r²SCAN", "starting_structure": "a calculated one from the Alexandria database"}, "values": {"mean_charges_e": {"Sr": 1.37, "Ni": -0.58, "Sn": -0.36}, "charges_of_unlike_sites_e": {"Sn1": -0.04, "Sn2": -0.24, "Sn3": -0.03, "Sn4": -0.26, "Sn5": -0.71, "Sn6": -0.88}, "mean_basin_volumes_Å3": {"Sr": 20.2, "Ni": 17.8, "Sn": 32.4}}, "ground_state": {"method": "r²SCAN", "program": "our DFT code", "energy_above_hull_meV_per_atom": 46, "magnetic_order": "none"}, "run_times": {"this_property": ["Our DFT code, r²SCAN single point with Bader charges (9 atoms, 432 k-points): 2.1 min on 4 vCPUs (Intel Xeon)."]}}